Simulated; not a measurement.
{"formula": "C12H9AgN4O3", "space_group": "P-1", "property": "orbital make-up of the electronic states", "method": {"name": "r²SCAN+rVV10, with Löwdin's projections of the states", "program": "our DFT code", "known_error": "In our tests on 61 crystals, our DFT code and VASP agreed within 0.05 eV on a centre and 1 point on a share nine times in ten, but another choice of orbitals often changes a share by 10 to 60% of itself, and typically moves a centre by 0.1 eV, or by 0.3 for an early metal's d and 0.7 for a metal's p."}, "notes": ["Our DFT code projects the states on free atoms' orbitals, made orthogonal by Löwdin's method, and our own script averages over energy, so counts and shares are approximate.", "A shell's centre is the mean energy of the middle 80% of its filled states, over all its element's atoms, and its marks are the means around their 10% and 90% points. Its count includes its share of the bonds, so a formally empty shell has one too.", "Energies are from the valence-band top, and states are counted down to −12 eV. A shell may have gaps between its marks, so its centre is a mean and needn't be a level. Weight in a distant band can pull a mark far out, and the centre too.", "The shares of the highest filled and the lowest empty state are means over any states that are degenerate with them. Those within 0.3 eV can differ, since a flatter band nearby can outweigh that state.", "The rest of the states lies in shells that aren't named, such as most elements' outer s, or in no orbital, as between the atoms. Most metals' empty p shells aren't projected on, so their neighbours' counts and shares take in part of that weight.", "The remaining notes are on the crystal's structure and ground state.", "r²SCAN+rVV10 puts Cu's and Ag's filled d levels too high, so such a compound's gap is typically 0.6 to 1.1 eV too narrow, and can close."], "caution": "Some of these results are doubtful; see the notes after them.", "structure": {"cell": {"a": 8.077, "b": 9.012, "c": 9.704, "alpha": 106.96, "beta": 95.35, "gamma": 116.88}, "sites": [["Ag", "2i", 0.2, 0.4055, 0.3302], ["C", "2i", 0.1003, 0.9987, 0.8602], ["C", "2i", 0.1072, 0.0175, 0.3101], ["C", "2i", 0.1446, 0.1755, 0.882], ["C", "2i", 0.2137, 0.9665, 0.9514], ["C", "2i", 0.2496, 0.9795, 0.5262], ["C", "2i", 0.2623, 0.0826, 0.4401], ["C", "2i", 0.2971, 0.3241, 0.9963], ["C", "2i", 0.369, 0.1149, 0.0631], ["C", "2i", 0.3981, 0.0503, 0.652], ["C", "2i", 0.4095, 0.2908, 0.0862], ["C", "2i", 0.4275, 0.2504, 0.4831], ["C", "2i", 0.4464, 0.7788, 0.3103], ["O", "2i", 0.0207, 0.465, 0.7463], ["O", "2i", 0.1618, 0.6503, 0.6376], ["O", "2i", 0.2132, 0.4284, 0.6152], ["N", "2i", 0.0111, 0.1601, 0.7725], ["N", "2i", 0.0582, 0.1186, 0.2599], ["N", "2i", 0.1338, 0.5161, 0.6656], ["N", "2i", 0.4314, 0.6807, 0.3941], ["H", "2i", 0.0077, 0.2664, 0.7548], ["H", "2i", 0.1246, 0.8478, 0.4975], ["H", "2i", 0.1811, 0.8304, 0.9331], ["H", "2i", 0.3285, 0.4593, 0.013], ["H", "2i", 0.3283, 0.7177, 0.2117], ["H", "2i", 0.3909, 0.9733, 0.7206], ["H", "2i", 0.462, 0.0964, 0.1358], ["H", "2i", 0.4481, 0.3317, 0.4158], ["H", "2i", 0.4696, 0.5971, 0.8234]], "relaxed_in": "r²SCAN+rVV10", "starting_structure": "a measured one from the Crystallography Open Database"}, "values": {"filled_shells": {"Ag 4d": {"electrons_per_atom": 9.8, "centre_eV": -2.0, "lower_mark_eV": -3.8, "upper_mark_eV": -0.6}, "C 2p": {"electrons_per_atom": 2.7, "centre_eV": -5.54, "lower_mark_eV": -10.0, "upper_mark_eV": -1.6}, "O 2p": {"electrons_per_atom": 4.5, "centre_eV": -3.92, "lower_mark_eV": -8.9, "upper_mark_eV": -1.1}, "N 2p": {"electrons_per_atom": 3.1, "centre_eV": -6.09, "lower_mark_eV": -10.2, "upper_mark_eV": -2.0}, "H 1s": {"electrons_per_atom": 0.7, "centre_eV": -6.73, "lower_mark_eV": -10.7, "upper_mark_eV": -3.9}}, "shares_within_0.3_eV_of_the_valence_band_top_percent": {"Ag 4d": 47, "N 2p": 16, "C 2p": 13, "O 2p": 10, "H 1s": 1, "the rest": 13}, "shares_within_0.3_eV_of_the_conduction_band_bottom_percent": {"C 2p": 77, "N 2p": 18, "O 2p": 1, "the rest": 4}, "shares_of_the_highest_filled_state_percent": {"Ag 4d": 45, "N 2p": 18, "C 2p": 12, "O 2p": 11, "H 1s": 1, "the rest": 13}, "shares_of_the_lowest_empty_state_percent": {"C 2p": 75, "N 2p": 20, "the rest": 4}}, "ground_state": {"method": "r²SCAN+rVV10", "program": "our DFT code", "energy_above_hull_meV_per_atom": 345, "magnetic_order": "none"}, "notes_on_the_results": {"notes": ["What a shell has below the lowest energy that is counted, as in the 2s bands of N, O and F, is left out, so its count can be short. That limit may run through a band here, so the marks and centres of C 2p, N 2p and H 1s may depend on it."]}, "run_times": {"this_property": ["Our DFT code, r²SCAN+rVV10 single point with density of states (58 atoms, 48 k-points, 448-point k-mesh for the density of states): 6.9 min on 16 vCPUs (AMD EPYC)."]}}